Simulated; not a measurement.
{"formula": "Sr5Co2N4", "space_group": "P4/ncc", "property": "relaxed structure and formation energy", "method": {"name": "r²SCAN", "program": "dft", "known_error": "On compounds other than oxides and halides in our tests, it missed measured formation enthalpies by 0.06 eV per atom and volumes by 1.6% on average. Its competing phases and elements may have used one too. Put on one zero, their energies agreed within 0.13 meV per atom in nine of ten, but about one magnetic run in fifty ended in another state."}, "notes": ["A learned potential took the relaxation's first steps, and DFT finished it. No distortion of lower symmetry was looked for, except any that an order of spins or orbitals brings, so the crystal may be unstable against one.", "The hull is built from a list of measured and predicted phases of these elements, in the same method. Most of those were relaxed by a learned potential and then loosely by DFT, which in a few left the potential's cell as it was.", "In our tests the cohesive energies of 22 transition metals missed by 0.4 eV per atom on average, and a compound carries its elements' errors in proportion.", "A label such as Sr1 counts that element's sites, in the structure's order.", "Our list of phases has no other structure of this formula, so none was compared.", "r²SCAN can choose the wrong magnetic order, or give one to a crystal that really has none."], "caution": "Some of these results are doubtful; see the notes after them.", "structure": {"origin_choice": 2, "cell": {"a": 8.659, "c": 12.354}, "sites": [["Sr", "4c", 0.25, 0.25, 0.1542], ["Sr", "16g", 0.0765, 0.6324, 0.0987], ["Co", "8f", 0.0908, 0.9092, 0.25], ["N", "16g", 0.0479, 0.6415, 0.8873]], "relaxed_in": "r²SCAN", "before_relaxation": {"source": "a measured one from the Crystallography Open Database", "space_group": "P4/ncc", "origin_choice": 2, "cell": {"a": 8.673, "c": 12.443}, "sites": [["Sr", "4c", 0.25, 0.25, 0.1535], ["Sr", "16g", 0.0764, 0.6327, 0.0983], ["Co", "8f", 0.0911, 0.9089, 0.25], ["N", "16g", 0.0501, 0.6406, 0.8882]]}}, "values": {"formation_energy_eV_per_atom": -0.678, "energy_above_hull_meV_per_atom": 0, "cohesive_energy_eV_per_atom": 4.1, "band_gap_eV": 0.53, "gap_is_direct": true, "least_direct_gap_eV": 0.53, "density_g_per_cm3": 4.39, "volume_Å3_per_atom": 21.05, "magnetic_order": "antiferromagnetic", "kind_of_order_is_decided_in_this_method": true, "net_moment_μB_per_formula_unit": 0.0, "dimensions_of_bonding": 3, "is_polar": false, "nearest_neighbours_Å": {"Co–N": 1.79, "Sr–N": 2.56}, "neighbours": {"Sr1": "4 N at 2.79 Å [SrN₄, all to one side, with angles of 88 and 159°]", "Sr2": "4 N at 2.56 to 2.83 Å [SrN₄, with angles of 93 to 165°]", "Co": "2 N at 1.79 Å (177° apart)", "N": "1 Co at 1.79 Å and 5 Sr at 2.56 to 2.83 Å"}, "shortest_distances_of_other_pairs_Å": {"Sr–Co": 3.04, "Sr–Sr": 3.54, "Co–Co": 3.9}, "lowest_mixture_of_other_formulas": [{"formula": "Sr3Co2N3", "space_group": "I4/mmm", "share_of_atoms": 0.727, "formation_energy_eV_per_atom": -0.659, "structure_is_from": "our own calculations"}, {"formula": "Sr2N", "space_group": "R-3m", "share_of_atoms": 0.273, "formation_energy_eV_per_atom": -0.683, "structure_is_from": "the Materials Project"}], "energy_above_that_mixture_meV_per_atom": -13}, "measured": ["Measured at 295 K: a = 8.673 Å and c = 12.443 Å (Ovchinnikov et al., Zeitschrift für Kristallographie - New Crystal Structures, 2015; COD 8107631). The relaxed volume is 1.0% smaller. In the measured cell, the relaxed fractional coordinates put every atom within 0.03 Å of its measured place.", "Measured: volume 21.27 Å³/atom (295 K, diffraction)."], "notes_on_the_results": {"notes": ["Through its 4 N, Sr1 shares edges with 4 Sr, and corners with 8 Sr (Sr–N–Sr 106 to 169°). Through its 4 N, Sr2 shares edges with 5 Sr, and corners with 6 Sr (Sr–N–Sr 103 to 169°). That count leaves out Co.", "The formation energy is relative to fcc Sr (ferromagnetic in r²SCAN, unlike the real metal; the moments lower that metal by about 8 meV per Sr atom), ferromagnetic fcc Co (lower in r²SCAN than its usual form) and N₂ molecules.", "The relaxed crystal is itself among the listed phases, one from the Materials Project, and the Materials Project or the COD lists a sample in its space group.", "The band gap is direct, at a point near k = (0, 0, 0.33). Here k is in the reciprocal axes of the conventional cell.", "Without a U, the gap in r²SCAN of a compound with moments on an open d shell can be several times too narrow."]}, "run_times": {"relaxation_and_ground_state": ["The learned potential PET-OMat, first guess at the structure, which DFT may not use (44 atoms): 12 s on 4 vCPUs (AMD EPYC).", "r²SCAN single point, 39 runs: from 11 s (44 atoms, 36 k-points, light settings) to 2.1 min (44 atoms, 75 k-points, spin-polarised) on 16 vCPUs, summing to 35 min.", "r²SCAN relaxation (44 atoms, 36 k-points, spin-polarised, 5 steps): 73 s on 16 vCPUs (Intel Xeon).", "r²SCAN single point with band energies, 2 runs (44 atoms, 75 k-points, spin-polarised): 1.7 min (bands at 16 k-points) and 1.9 min (bands at 43 k-points) on 16 vCPUs (AMD EPYC).", "Together these used 11 vCPU-hours."]}}